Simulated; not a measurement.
{"formula": "YBiNi2O6", "space_group": "R3", "property": "band gap", "method": {"name": "HSE06, without phonons or spin–orbit coupling, but for the values that name the coupling", "program": "dft", "known_error": "In our tests on 44 magnetic insulators of 3d metals, HSE06 missed the measured gap, mostly an edge of absorption, by 0.7 eV on average, and was usually too wide."}, "notes": ["The least direct gap is taken within one spin.", "That is with the moments along c, and is only an estimate, since a magnet's band edges may be other states in the two methods.", "Coordinates of k are in the reciprocal axes of the conventional cell.", "The remaining notes are on the crystal's structure and ground state.", "r²SCAN+U can choose the wrong magnetic order, or give one to a crystal that really has none."], "values": {"band_gap_eV": 2.25, "gap_type": "indirect", "valence_top_at": "zone-boundary point k = (0.5, 0, 0.5)", "conduction_bottom_at": "Γ", "least_direct_gap_eV": 2.38, "least_direct_gap_at": "Γ", "band_gap_with_spin_orbit_eV": 2.27, "sizes_of_the_largest_moments_within_atomic_spheres_μB": {"Ni": 1.69}}, "structure": {"cell": {"a": 5.374, "c": 14.348}, "sites": [["Y", "3a", 0, 0, 0], ["Bi", "3a", 0, 0, 0.4895], ["Ni", "3a", 0, 0, 0.2853], ["Ni", "3a", 0, 0, 0.7881], ["O", "9b", 0.0151, 0.3148, 0.8824], ["O", "9b", 0.0247, 0.6285, 0.0532]], "relaxed_in": "r²SCAN+U (U = 2.4 eV on Ni)", "starting_structure": "a calculated one from the Alexandria database"}, "ground_state": {"method": "r²SCAN+U", "program": "dft", "energy_above_hull_meV_per_atom": 28, "band_gap_eV": 1.34, "band_gap_with_spin_orbit_eV": 1.36, "magnetic_order": "ferrimagnetic"}, "notes_on_the_results": {"notes": ["Both edges belong to the spin of the negative moments.", "The gap with spin–orbit coupling is HSE06's, plus the 0.02 eV that the coupling adds to the gap in r²SCAN+U on this structure.", "The remaining notes are on the crystal's structure and ground state.", "Its opposed Ni moments are equal, as in an antiferromagnet, and it counts as ferrimagnetic only because no symmetry relates their sites."]}, "run_times": {"this_property": ["HSE06 single point (10 atoms, 4×4×4 k-mesh, spin-polarised): 26 s on 16 vCPUs (AMD EPYC)."]}}